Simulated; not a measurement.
{"formula": "V2SiO5", "space_group": "Fddd", "property": "relaxed structure and formation energy", "method": {"name": "r²SCAN+U (U = 1 eV on V)", "program": "dft", "known_error": "On oxides and halides with a U in our tests, it missed measured formation enthalpies by 0.03 eV per atom and volumes by 1% on average. Its competing phases and elements may have used any of our builds. Put on one zero, their energies agreed within 0.13 meV per atom in nine of ten, but about one magnetic run in fifty ended in another state."}, "notes": ["A learned potential took the relaxation's first steps, and DFT finished it. No distortion of lower symmetry was looked for, except any that an order of spins or orbitals brings, so the crystal may be unstable against one.", "The hull is built from a list of measured and predicted phases of these elements, in the same method. Most of those were relaxed by a learned potential and then loosely by DFT, which in a few left the potential's cell as it was.", "The energies of the metals with a U, and of O₂, F₂ and Cl₂, each have a shift that is fitted to measured formation enthalpies.", "A label such as O1 counts that element's sites, in the structure's order.", "The formation energy is relative to V's fitted energy, diamond Si and O₂'s fitted energy.", "In our tests on oxides, the gap in r²SCAN with a U missed measured ones by 0.5 eV on average, and was about as often too wide as too narrow.", "r²SCAN+U can choose the wrong magnetic order, or give one to a crystal that really has none.", "With a U, an order of the d orbitals can distort a crystal far more than it really does."], "caution": "Some of these results are doubtful; see the notes after them.", "structure": {"origin_choice": 2, "cell": {"a": 7.503, "b": 7.689, "c": 12.447}, "sites": [["V", "16c", 0, 0, 0], ["Si", "8b", 0.125, 0.125, 0.625], ["O", "8a", 0.125, 0.125, 0.125], ["O", "32h", 0.003, 0.0004, 0.3042]], "relaxed_in": "r²SCAN+U (U = 1 eV on V)", "before_relaxation": {"source": "a calculated one from the Alexandria database", "space_group": "I4_1/amd", "origin_choice": 2, "cell": {"a": 5.474, "c": 12.571}, "sites": [["V", "8c", 0, 0, 0], ["Si", "4b", 0, 0.25, 0.375], ["O", "4a", 0, 0.75, 0.125], ["O", "16h", 0, 0.0056, 0.6935]]}}, "values": {"formation_energy_eV_per_atom": -2.754, "energy_above_hull_meV_per_atom": 0, "band_gap_eV": 1.42, "gap_is_direct": false, "least_direct_gap_eV": 1.51, "density_g_per_cm3": 3.88, "volume_Å3_per_atom": 11.22, "magnetic_order": "antiferromagnetic", "kind_of_order_is_decided_in_this_method": true, "net_moment_μB_per_formula_unit": 0.0, "dimensions_of_bonding": 3, "is_polar": false, "nearest_neighbours_Å": {"Si–O": 1.62, "V–O": 1.97}, "neighbours": {"V": "6 O (2 at 1.97, 2 at 2.03 and 2 at 2.06 Å) [VO₆ octahedron, angles 79 to 101°]", "Si": "4 O at 1.62 Å [SiO₄ tetrahedron, angles 107 to 114°]", "O1": "4 V at 2.06 Å", "O2": "1 Si at 1.62 Å and 2 V at 1.97 and 2.03 Å"}, "shortest_distances_of_other_pairs_Å": {"V–V": 2.69, "V–Si": 3.36}, "lowest_mixture_of_other_formulas": [{"formula": "V2O3", "space_group": "C2/c", "share_of_atoms": 0.625, "formation_energy_eV_per_atom": -2.517, "structure_is_from": "the Materials Project"}, {"formula": "SiO2", "space_group": "P3_221", "share_of_atoms": 0.375, "formation_energy_eV_per_atom": -3.12, "structure_is_from": "the Materials Project"}], "energy_above_that_mixture_meV_per_atom": -11}, "notes_on_the_results": {"notes": ["The crystal's relaxation began in space group I4_1/amd with 16 atoms in the primitive cell, and didn't keep that symmetry.", "Through its 6 O, V shares faces with 2 V, and corners with 4 V (V–O–V 124 to 126°) and 4 Si. Through its 4 O, Si shares corners with 8 V.", "No other structure of this formula was found to lie lower.", "Occupations of the d shells' natural orbitals, out of 1 for each spin, with U = 1 eV on V: V, majority 0.99, 0.95, 0.26, 0.23, 0.12 and minority 0.22, 0.20, 0.10, 0.09, 0.06.", "The electrons with a U may settle in several states, and this is the lowest that a search found in this cell. The orbitals with a U have less symmetry than the starting structure, and the atoms were free to follow.", "The band gap is indirect, from the zone-boundary point k = (0, 1, 0) to Γ. The least direct gap lies at the zone-boundary point k = (0, 1, 0). Here k is in the reciprocal axes of the conventional cell."]}, "run_times": {"relaxation_and_ground_state": ["The learned potential PET-OMat, first guess at the structure, which DFT may not use (16 atoms): 10 s on 4 vCPUs (Intel Xeon).", "r²SCAN+U single point, 18 runs: from 5 s (16 atoms, 75 k-points, light settings) to 30 s (32 atoms, 32 k-points, spin-polarised, light settings) on 4 vCPUs, summing to 4.7 min.", "r²SCAN+U single point (16 atoms, 200 k-points, spin-polarised): 17 s on 16 vCPUs (AMD EPYC).", "r²SCAN+U search for the lowest filling of the orbitals, 3 runs (16 atoms, 16 k-points, spin-polarised, light settings): 16 s to 5.2 min each on 4 vCPUs (AMD EPYC), summing to 7.6 min.", "r²SCAN+U relaxation, 5 runs (spin-polarised): from 10 s (16 atoms, 75 k-points, 5 steps) to 45 s (32 atoms, 36 k-points, 9 steps) on 16 vCPUs (AMD EPYC), summing to 1.9 min.", "r²SCAN+U single point with band energies, 2 runs (16 atoms, 200 k-points, spin-polarised): 10 s (bands at 10 k-points) and 16 s (bands at 90 k-points) on 16 vCPUs (AMD EPYC).", "Together these used 92 vCPU-minutes."]}}